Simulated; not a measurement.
{"formula": "Sc4CoAu", "space_group": "C2/c", "property": "orbital make-up of the electronic states", "method": {"name": "r²SCAN, with Löwdin's projections of the states", "program": "our DFT code", "known_error": "In our tests on 61 crystals, our DFT code and VASP agreed within 0.05 eV on a centre and 1 point on a share nine times in ten, but another choice of orbitals often changes a share by 10 to 60% of itself, and typically moves a centre by 0.1 eV, or by 0.3 for an early metal's d and 0.7 for a metal's p."}, "notes": ["Our DFT code projects the states on free atoms' orbitals, made orthogonal by Löwdin's method, and our own script averages over energy, so counts and shares are approximate.", "A shell's centre is the mean energy of the middle 80% of its filled states, over all its element's atoms, and its marks are the means around their 10% and 90% points. Its count includes its share of the bonds, so a formally empty shell has one too.", "Energies are from the Fermi level, and states are counted down to −12 eV, or −17 for Sc 3d. A shell may have gaps between its marks, so its centre is a mean and needn't be a level. Weight in a distant band can pull a mark far out, and the centre too.", "Densities of states are of both spins, and are converged to about 5%, except beside narrow peaks and in dips. Those at the Fermi level are averaged over about 0.1 eV, so beside a steep edge they take in its tail.", "The rest of the states lies in shells that aren't named, such as most elements' outer s, or in no orbital, as between the atoms. Most metals' empty p shells aren't projected on, so their neighbours' counts and shares take in part of that weight.", "The d shell of Sc is wide enough to take in part of the neighbours' states, so its weight in the filled states and at the Fermi level can be too high.", "These states are calculated without spin–orbit coupling, which would split Au 5d.", "The remaining notes are on the crystal's structure and ground state.", "r²SCAN puts the magnetic metals Cr, Fe and Co too low in energy beside many of their compounds, so one that has been made can seem unstable, most of all where that element is among its competing phases."], "structure": {"cell": {"a": 7.976, "b": 11.403, "c": 5.545, "beta": 105.09}, "sites": [["Sc", "8f", 0.1056, 0.1664, 0.0411], ["Sc", "8f", 0.2047, 0.4228, 0.4047], ["Co", "4e", 0, 0.0017, 0.25], ["Au", "4e", 0, 0.6336, 0.25]], "relaxed_in": "r²SCAN", "starting_structure": "a calculated one from the Alexandria database"}, "values": {"filled_shells": {"Sc 3d": {"electrons_per_atom": 1.9, "centre_eV": -1.45, "lower_mark_eV": -4.1, "upper_mark_eV": -0.2}, "Co 3d": {"electrons_per_atom": 8.0, "centre_eV": -1.92, "lower_mark_eV": -2.6, "upper_mark_eV": -1.1}, "Au 5d": {"electrons_per_atom": 9.5, "centre_eV": -5.17, "lower_mark_eV": -5.4, "upper_mark_eV": -4.8}}, "states_at_the_fermi_level_per_eV_per_atom": 0.87, "mean_states_per_eV_per_atom_in_ranges_from_the_fermi_level": {"−1.5 to 0 eV": 0.86, "−0.3 to 0 eV": 1.09, "0 to 0.3 eV": 0.74, "0 to 1.5 eV": 1.17}, "shares_at_the_fermi_level_percent": {"Sc 3d": 68, "Co 3d": 7, "Au 5d": 1, "the rest": 24}, "states_at_the_fermi_level_per_eV_per_atom_of_its_element": {"Sc 3d": 0.88, "Co 3d": 0.36, "Au 5d": 0.056}}, "ground_state": {"method": "r²SCAN", "program": "our DFT code", "energy_above_hull_meV_per_atom": 50, "magnetic_order": "none"}, "notes_on_the_results": {"notes": ["Within 1.5 eV of the Fermi level the density of states, per eV and atom and averaged over about 0.1 eV, is highest (1.74) at the upper end of that range. Within 1.5 eV of the Fermi level it is lowest (0.56) at −0.75 eV."]}, "run_times": {"this_property": ["Our DFT code, r²SCAN single point with density of states (12 atoms, 252 k-points, 1,452-point k-mesh for the density of states): 39 s on 16 vCPUs (AMD EPYC)."]}}